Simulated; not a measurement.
{"formula": "ScO2", "space_group": "C2/m", "property": "point defect", "of": {"defect": "F on O's site", "site": ["O", "4i", 0.1426, 0, 0.8536]}, "method": {"name": "r²SCAN supercell at one k-point, searched from several starting structures in PBEsol, corrected for its size, and set against HSE06's band edges", "program": "VASP 6.6.1, with our DFT code for the band edges and the permittivity, and pydefect 0.10.1 for the correction", "known_error": "Twenty donors' levels were 0.15 eV from measured ones on average, but the seven deeper than 0.1 eV were 0.4 off and the worst 1.4; formation energies were 0.5 eV off for Schottky and Frenkel pairs, nearly all in halides, and a like calculation of neutral oxygen vacancies was 0.8 eV off."}, "notes": ["Charges from +1 to −1 were calculated, in a supercell of 96 atoms whose images lie 10.7 Å apart. There, at one mean-value k-point, away from Γ, VASP relaxed twelve defect structures with PBEsol, and then, with r²SCAN, the best at each charge that the defect held. A relaxation stops, often at its first step in the second functional, once it is predicted to gain under 4 meV more in the first or 8 meV in the second, and that gain is counted. One that runs out of steps may have up to 50 meV left. The size correction (after Kumagai and Oba) uses a static permittivity of 12.0 to 13.6 by axis. Of two sites it is on the one that is lowest at a charge of +1, by 0.94 eV in PBEsol. Its other charges were started only there, and on another site its levels may differ.", "The remaining notes are on the crystal's structure and ground state.", "The gap in r²SCAN is typically 20 to 30% too narrow, by our tests."], "caution": "Some of these results are doubtful; see the notes after them.", "structure": {"cell": {"a": 6.569, "b": 3.368, "c": 5.746, "beta": 95.8}, "sites": [["Sc", "4i", 0.1784, 0, 0.2254], ["O", "4i", 0.1426, 0, 0.8536], ["O", "4i", 0.4012, 0, 0.5452]], "relaxed_in": "r²SCAN", "starting_structure": "a calculated one from the Open Quantum Materials Database"}, "values": {"host_band_gap_eV": 5.32, "stable_charges": [1], "further_charges_may_be_stable": true, "transition_levels": [], "formation_energy_with_fermi_level_at_valence_band_top_eV": {"+1": -0.79}, "formation_energy_with_fermi_level_in_mid_gap_eV": null, "growth_for_these_energies": {"chemical_potentials_from_elements_at_0_K_eV": {"F": -2.59, "O": 0.0}, "in_equilibrium_with": ["the phases into which the crystal would decompose, in its place", "solid Sc₂O₃ from the Materials Project", "solid ScOF from the Materials Project"]}}, "ground_state": {"method": "r²SCAN", "program": "our DFT code", "energy_above_hull_meV_per_atom": 77, "magnetic_order": "none"}, "notes_on_the_results": {"notes": ["Aligned by the mean electrostatic potential, HSE06's valence-band top lies 0.81 eV below r²SCAN's, and its conduction-band bottom 0.56 eV above r²SCAN's, whose gap is 3.94 eV with the supercell's settings. Unless it is said below, a deep level stays put while those edges move, so its depth changes by that edge's shift.", "At a charge of +1, it has 4 Sc at 2.20 to 2.30 Å and 4 O at 2.52 to 2.66 Å, where O had 4 Sc at 2.12 Å and 4 O at 2.58 to 2.68 Å. At a charge of −1, it has 4 Sc at 2.06 to 2.40 Å and 2 O at 2.33 to 2.39 Å, where O had 4 Sc at 2.12 Å and 1 O at 2.58 Å, and lies 0.3 Å off the site.", "By these energies the crystal can't form from O₂ at 1000 K and 1 bar (−1.10 eV for O), so, of the growths that its competing phases allow, the one that needs the least of that gas is taken, whether or not it is the best. These energies put the crystal 73 meV per atom above its competing phases of other formulas, so it is taken as level with them, which narrows the chemical potentials' range or fixes them.", "The following capture's numbers are only for information, and aren't settled, since the energy of one of its two charges isn't. At a charge of 0 the defect can capture a hole from the valence-band top, which frees 2.69 eV. The atoms then move, by 2.4 amu^½ Å in mass-weighted distance, and give 1.94 eV to phonons, so the emission peaks at 0.74 eV. Of that relaxation, 0.17 eV is the correction for the cell's size, mostly for the ions' polarisation beyond it. The motion and its forces are only those within the cell. By the forces that set off that motion, the phonons' mean energy is 37 meV, and so the Huang–Rhys factor is 53. That makes the band 0.63 eV wide at half its height in the cold, and 0.81 eV at 300 K. The two states' parabolas cross 0.07 eV up, which is the classical barrier to capture without light. Any error in HSE06's gap passes into these energies. This capture is at the level (+1/0), 2.69 eV above the valence-band top and 2.63 eV below the conduction-band bottom. That isn't among the levels above, since the state at a charge of 0 misses being stable by 0.12 eV where it comes nearest. In that state, with one unpaired electron and 88% of the atoms' spin on two O, it has 4 Sc at 2.11 to 2.32 Å and 2 O at 2.39 to 2.49 Å, where O had 4 Sc at 2.12 Å and 2 O at 2.58 to 2.64 Å.", "At a charge of −1, but for the move of the conduction-band bottom to HSE06's, electrons are bound hardly more deeply than in the perfect crystal, if at all, and may lie on the host. So that charge isn't counted. Whether a charge more negative than +1 is stable isn't known, since that turns on an energy that this method can't give.", "These numbers aren't settled, and are only for information. With the Fermi level at the valence-band top, the formation energy came out at 1.90 eV at a charge of 0 and 4.35 eV at −1. Counted from the valence-band top, the runs put the level (+1/−1) at 2.57 eV. In mid-gap the formation energy came out at 1.69 eV.", "With the Fermi level less than 0.79 eV above the valence-band top its energy is below zero, so it would form until it had pushed the Fermi level back. No growth is in equilibrium with so unstable a crystal. Its own atoms' chemical potentials are on average 0.07 eV higher than those that are used, and one element's may be many times that, which would shift the formation energies, but not the levels.", "Only the nearest neighbours are listed, so longer bonds may be left out. HSE06 often makes so wide a gap too narrow, by a few tenths of an eV or, in the widest, by over 2 eV, so levels may lie further from one edge or both than is given, and one just inside the true gap may be missed. The edges' error also passes into the formation energies of charged states, and of those with a shallow or localised carrier."]}, "run_times": {"this_property": ["Our DFT code, r²SCAN single point (6 atoms, 160 k-points): 4 s on 4 vCPUs (Intel Xeon 6975P-C).", "Our DFT code, HSE06 single point with band energies (6 atoms, 100 k-points, bands at 8 k-points): 19 s on 16 vCPUs (AMD EPYC).", "Our DFT code, r²SCAN single point with band energies (6 atoms, 300 k-points, bands at 4 k-points): 3 s on 4 vCPUs (AMD EPYC 9R45).", "Our DFT code, r²SCAN DFPT Γ-point phonons, permittivity and Born charges with their ground state (6 atoms, 160 k-points, further k-points of its own for the field's response): 13 s on 4 vCPUs (Intel Xeon 6975P-C).", "pydefect, finite-size charge corrections, 22 runs: 2 to 3 s each on 4 vCPUs (AMD EPYC), summing to 58 s.", "Its runs, timed or not, include those on the perfect crystal, and any on an element, but not those behind its hull of competing phases."]}}